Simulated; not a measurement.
{"formula": "YAcCu2Ge2", "space_group": "P-3m1", "property": "Bader charges", "method": {"name": "r²SCAN, with Bader's analysis of the density", "program": "our DFT code", "known_error": "In our tests on over 100 crystals, our DFT code's and VASP's mean charges of an element differed by 0.01 e in the median, and by about 0.3 e at most, in perchlorates, where our DFT code's match a calculation with all the electrons."}, "notes": ["A Bader charge is not an oxidation state: in a salt it's usually smaller, and in an alloy it also counts how the atoms share the space.", "Our own script averages the atoms' charges, and gives any maximum of the density on a bond between two like atoms of a non-metal or metalloid to those atoms.", "Electrons between the atoms, as in an electride, count as an atom's unless the density has a maximum there.", "The values leave out spin–orbit coupling."], "structure": {"cell": {"a": 4.284, "c": 8.071}, "sites": [["Y", "1a", 0, 0, 0], ["Ac", "1b", 0, 0, 0.5], ["Cu", "2d", "1/3", "2/3", 0.2153], ["Ge", "2d", "1/3", "2/3", 0.7736]], "relaxed_in": "r²SCAN", "starting_structure": "a calculated one from the Alexandria database"}, "values": {"mean_charges_e": {"Y": 1.74, "Ac": 1.65, "Cu": -0.46, "Ge": -1.23}, "mean_basin_volumes_Å3": {"Y": 15.4, "Ac": 26.2, "Cu": 17.7, "Ge": 25.6}}, "ground_state": {"method": "r²SCAN", "program": "our DFT code", "energy_above_hull_meV_per_atom": 0, "magnetic_order": "none"}, "run_times": {"this_property": ["Our DFT code, r²SCAN single point with Bader charges (6 atoms, 882 k-points): 47 s on 4 vCPUs (Intel Xeon)."]}}